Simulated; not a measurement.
{"formula": "NaOH·H2O", "space_group": "Pbca", "property": "lattice thermal conductivity", "of": {"temperature_K": 300}, "method": {"name": "the phonons' Boltzmann equation with three-phonon, four-phonon and isotope scattering, and wave-like tunnelling between branches, on forces from r²SCAN+rVV10", "program": "The DFT code, phono3py 4.13 and FourPhonon 1.3, with our own scripts for the force constants", "known_error": "In our tests near 300 K, some in PBEsol, crystals that were too anharmonic for this method or had imaginary modes came out at 0.3 to 4 times the measured value."}, "notes": ["The crystal is taken as perfectly ordered, and any mixing of its elements on one kind of site, as in a solid solution, would usually lower the conductivity, and greatly if their masses differ widely.", "An element's sites are numbered in the order in which the structure lists them.", "Wavevectors q are in the reciprocal axes of the conventional cell.", "The remaining notes are on the crystal's structure and ground state.", "The gap in r²SCAN+rVV10 is typically 20 to 30% too narrow, by our tests."], "caution": "Some of these results are doubtful; see the notes after them.", "structure": {"cell": {"a": 5.877, "b": 11.24, "c": 6.185}, "sites": [["Na", "8c", 0.2166, 0.0541, 0.1383], ["O", "8c", 0.0397, 0.6123, 0.8663], ["O", "8c", 0.1347, 0.6322, 0.4567], ["H", "8c", 0.049, 0.6337, 0.7089], ["H", "8c", 0.1154, 0.131, 0.5733], ["H", "8c", 0.1184, 0.7161, 0.4237]], "relaxed_in": "r²SCAN+rVV10", "starting_structure": "a calculated one from the Materials Project"}, "values": {"conductivity_W_per_m_K": null}, "ground_state": {"method": "r²SCAN+rVV10", "program": "dft", "energy_above_hull_meV_per_atom": 0, "magnetic_order": "none"}, "notes_on_the_results": {"notes": ["The conductivity isn't settled, since the calculation gives its phonons a mean width of 12.3% of their frequencies, which is too wide for the method, whose limit is 8%. That width may be the method's error, since the crystal has stiff bonds, with phonons up to 3692 cm⁻¹, and where such bonds swing, as in a molecular ion, this method can overstate four-phonon scattering. Without four-phonon scattering, whose calculated rates are unsure once they are so high, the mean width would be 4.7%. The fitted force constants give no imaginary phonon.", "Much of the heat would pass by tunnelling between modes, which this method overestimates in a crystal of weakly bound layers, chains or molecules. The solution itself came to 2.01 W/(m K), as a mean over directions. That and the figures below may be far off, and count as no values. In our tests, crystals that were too anharmonic mostly came out at 0.4 to 0.9 times their measured conductivities, but CuI at 4 times. The force constants were fitted to the forces in 36 randomly displaced supercells, with Born charges found by perturbation theory with r²SCAN.", "By direction, the solution came to 1.77 W/(m K) along a, 1.83 along b and 2.44 along c. The lowest isn't settled, since much of it is tunnelling between modes, which this method overestimates across weakly bound layers or chains.", "The heat capacity is 2.58 MJ/(m³ K). In displacements as large as classical thermal motion's, the cubic forces are 24% of the harmonic ones. The strongest bonds set that figure, which says little of a loosely held atom. Over all the modes, most of which carry little heat, the phonons' widths are on average 12.3% of their frequencies, and would be 4.7% without four-phonon scattering. Four-phonon collisions make 30% of the scattering of those that carry the heat.", "Half of the heat is carried by phonons below 59 cm⁻¹, and nine tenths below 147, in a spectrum that reaches 3692 and whose widest gap runs from 1615 to 2815. Half is carried by free paths of over 7.2 nm, in modes that hold 0.87% of the heat capacity. Half is carried by phonons that are faster than 3.0 km/s, and half by those that live longer than 2.0 ps. These medians follow whichever modes still carry the heat, so more scattering can raise them.", "By frequency, in steps of 50 cm⁻¹ from zero, the shares of the heat are 36, 49, 5, 3, 2 and 1%, with 4% above 300. By branch, counted from the lowest at each wavevector, the first 6 carry 22, 24, 7, 15, 15 and 1%, and the other 138 together 16%.", "These are the 8 modes with the largest shares of the heat on this mesh of 105 wavevectors, each with its number of equivalent wavevectors, its frequency, speed and lifetime, and their joint share: branch 4 at q = (0, 0, 1/5), ×2, 65 cm⁻¹, 5.8 km/s, 3.9 ps, 6.0%; branch 5 at q = (1/7, 1/3, 1/5), ×8, 83 cm⁻¹, 4.7 km/s, 1.6 ps, 4.3%; branch 2 at q = (0, 0, 1/5), ×2, 37 cm⁻¹, 3.3 km/s, 7.9 ps, 4.0%; branch 1 at q = (0, 1/3, 1/5), ×4, 43 cm⁻¹, 3.2 km/s, 4.8 ps, 3.5%; branch 1 at q = (1/7, 1/3, 0), ×4, 34 cm⁻¹, 3.0 km/s, 5.5 ps, 3.4%; branch 2 at q = (1/7, 0, 0), ×2, 28 cm⁻¹, 3.4 km/s, 9.5 ps, 3.2%; branch 2 at q = (1/7, 1/3, 1/5), ×8, 51 cm⁻¹, 3.3 km/s, 2.1 ps, 2.8%; branch 5 at q = (0, 1/3, 0), ×2, 49 cm⁻¹, 4.8 km/s, 2.8 ps, 2.8%. The modes nearest Γ also stand for the longer waves that the mesh misses, so their shares, and those of the lowest frequencies, depend on the mesh. The four-phonon rates are sampled at random, so the lifetime and share of a mode that is scattered mostly that way can be far off.", "It would be 26% higher without four-phonon scattering, the same with one isotope of each element, and the same by relaxation times, which treat every collision as resisting the flow. Tunnelling between modes gives 55% of it, or 1.1 W/(m K), which is left out of the shares of the heat above. Our own correction for the longest sound waves, which phono3py's mesh samples poorly, gives 9% of the conductivity. In grains of 100 nm, whose walls scatter every phonon, it is 1.92 W/(m K), or 96% as much. That includes 1.1 W/(m K) of tunnelling, which was calculated again with the walls' scattering added to the modes' widths. Of the heat in those grains, tunnelling aside, half is carried below 64 cm⁻¹ and nine tenths below 166, and the lowest three branches carry 51%. Tunnelling isn't calculated again for the mean values without four-phonon scattering and with one isotope of each element, but is held at 1.1 W/(m K).", "By the fitted force constants, the lowest optical mode at Γ is 42 cm⁻¹, moving the atoms mostly along c, with 52% of its kinetic energy on O (28% on O2 and 24% on O1) and 44% on Na; and the lowest mode of the waves that double the cell, at q = (0, 1/2, 0), is 27 cm⁻¹, moving the atoms mostly along c, with 54% of its kinetic energy on O (28% on O2 and 26% on O1) and 41% on Na. Under 40 cm⁻¹ the fit can be off by tens of cm⁻¹, and can hide a weak instability. A mode can be low because its atoms are heavy, so these shares needn't show which atom is held most loosely.", "At 300 K its phonons are strongly damped. Heat then also shifts their frequencies, which is left out, and can change the value by a third or more. The widths and the four-phonon share may be too high, and the conductivity too low, since the crystal has stiff bonds, with phonons up to 3692 cm⁻¹, and where such bonds swing, as in a molecular ion, this method can overstate four-phonon scattering. Hydrogen's zero-point motion is large, and its effect on the force constants is left out. In our test, r²SCAN gave LiH 1.5 times its measured conductivity, and NaH 3 times a pressed pellet's.", "A separate calculation of its harmonic spectrum, by frozen waves, found no imaginary mode at its own wavevectors."]}, "run_times": {"this_property": ["Drawing of randomly displaced supercells: 5 s on 4 vCPUs (Intel Xeon).", "r²SCAN+rVV10 single point, 40 runs: from 6 s (192 atoms, 2 k-points) to 32 s (240 atoms, 6 k-points) on 16 vCPUs, summing to 9.3 min.", "r²SCAN DFPT permittivity and Born charges with their ground state (48 atoms, 24 k-points, further k-points of its own for the field's response): 27 s on 16 vCPUs (AMD EPYC).", "phono3py and FourPhonon, phonon Boltzmann transport with three-phonon scattering and randomly sampled four-phonon processes, after a fit of force constants to given forces (48 atoms, 105 three-phonon q-points): 11 min on 16 vCPUs (AMD EPYC).", "Together these used 5.6 vCPU-hours."]}}